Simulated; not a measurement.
{"formula": "C2H8CdCl3N", "space_group": "P2_1/c", "property": "relaxed structure and formation energy", "method": {"name": "r²SCAN+rVV10", "program": "dft", "known_error": "On molecular and organic crystals with hydrogen in our tests, none with a Hubbard U, it put 14 formation energies 0.1 eV per atom below their measured enthalpies, and made volumes 5% too small, on average. Its competing phases and elements may have used any of our builds. Put on one zero, their energies agreed within 0.13 meV per atom in nine of ten, but about one magnetic run in fifty ended in another state."}, "notes": ["The hull is built from a list of measured and predicted phases of these elements, in the same method. Most of those were relaxed by a learned potential and then loosely by DFT, which in a few left the potential's cell as it was.", "The formation energy leaves out zero-point energy, which matters with so much hydrogen, and in our tests those of compounds rich in N–H bonds lay 0.06 to 0.19 eV per atom below their measured enthalpies.", "An organic compound can lie far above the hull and still keep, since its bonds change only over high barriers.", "The groups are judged by their atoms' distances, and leave out bonds to metals.", "A label such as H1 counts that element's sites, in the structure's order.", "The formation energy is relative to N₂ molecules, H₂ molecules, hcp Cd, graphite and Cl₂ molecules.", "Our list of phases has no other structure of this formula, so none was compared.", "The gap in r²SCAN+rVV10 is typically 20 to 30% too narrow, by our tests."], "structure": {"cell": {"a": 8.474, "b": 13.033, "c": 6.676, "beta": 98.38}, "sites": [["N", "4e", 0.2227, 0.0567, 0.1819], ["H", "4e", 0.1133, 0.035, 0.4412], ["H", "4e", 0.1183, 0.0769, 0.0921], ["H", "4e", 0.1895, 0.1606, 0.412], ["H", "4e", 0.2368, 0.5211, 0.6659], ["H", "4e", 0.3232, 0.0568, 0.4879], ["H", "4e", 0.3435, 0.1926, 0.129], ["H", "4e", 0.3569, 0.0925, 0.9494], ["H", "4e", 0.4683, 0.0847, 0.1979], ["Cd", "4e", 0.2003, 0.7414, 0.0234], ["C", "4e", 0.2114, 0.0789, 0.3973], ["C", "4e", 0.3577, 0.1105, 0.1085], ["Cl", "4e", 0.0126, 0.1677, 0.7789], ["Cl", "4e", 0.1949, 0.5963, 0.2878], ["Cl", "4e", 0.4035, 0.6615, 0.8088]], "relaxed_in": "r²SCAN+rVV10", "before_relaxation": {"source": "a calculated one from the Materials Project", "space_group": "P2_1/c", "cell": {"a": 8.895, "b": 13.504, "c": 6.821, "beta": 98.95}, "sites": [["N", "4e", 0.2262, 0.0586, 0.1804], ["H", "4e", 0.1198, 0.0402, 0.4344], ["H", "4e", 0.1269, 0.079, 0.0886], ["H", "4e", 0.1929, 0.1617, 0.4027], ["H", "4e", 0.2376, 0.5175, 0.6676], ["H", "4e", 0.3214, 0.0614, 0.4834], ["H", "4e", 0.3454, 0.1883, 0.1218], ["H", "4e", 0.3559, 0.0878, 0.952], ["H", "4e", 0.463, 0.0835, 0.1979], ["Cd", "4e", 0.2008, 0.743, 0.0166], ["C", "4e", 0.2143, 0.0823, 0.391], ["C", "4e", 0.357, 0.108, 0.1076], ["Cl", "4e", 0.0058, 0.1687, 0.7914], ["Cl", "4e", 0.1978, 0.6009, 0.2788], ["Cl", "4e", 0.3948, 0.662, 0.805]]}}, "values": {"formation_energy_eV_per_atom": -0.596, "energy_above_hull_meV_per_atom": 62, "cohesive_energy_eV_per_atom": 3.54, "band_gap_eV": 4.8, "gap_is_direct": true, "least_direct_gap_eV": 4.8, "density_g_per_cm3": 2.41, "volume_Å3_per_atom": 12.16, "magnetic_order": "none", "covalent_groups_of_non_metals_per_formula_unit": {"C2H8N": 1}, "dimensions_of_bonding": 1, "is_polar": false, "nearest_neighbours_Å": {"N–H": 1.03, "H–C": 1.08, "H–Cl": 2.42, "Cd–Cl": 2.59}, "neighbours": {"N": "2 H at 1.03 Å (107° apart) and 2 C at 1.48 Å (C–N–C 113°)", "H1, H3, H5, H6, H7 and H8": "1 C at 1.08 to 1.09 Å", "H2 and H4": "1 N at 1.03 Å, facing 1 Cl at 2.42 to 2.46 Å (N–H···Cl 141 to 143°)", "Cd": "6 Cl at 2.59 to 2.69 Å [CdCl₆ octahedron, angles 81 to 100°]", "C1 and C2": "3 H at 1.08 to 1.09 Å and 1 N at 1.48 Å", "Cl1 and Cl3": "1 H at 2.42 to 2.46 Å (bonded to another atom) and 2 Cd at 2.61 to 2.69 Å (Cd–Cl–Cd 78°)", "Cl2": "2 Cd at 2.59 and 2.63 Å (80° apart)"}, "shortest_distances_of_other_pairs_Å": {"Cd–Cd": 3.35}, "lowest_mixture_of_other_formulas": [{"formula": "NH4CdCl3", "space_group": "Pnma", "share_of_atoms": 0.6, "formation_energy_eV_per_atom": -0.954, "structure_is_from": "the Materials Project"}, {"formula": "CH4", "space_group": "I-43m", "share_of_atoms": 0.333, "formation_energy_eV_per_atom": -0.258, "structure_is_from": "the Materials Project"}, {"formula": "C", "share_of_atoms": 0.067}], "energy_above_that_mixture_meV_per_atom": 62}, "notes_on_the_results": {"notes": ["DFT reaches this structure both by itself and after a learned potential has taken the relaxation's first steps. No distortion of lower symmetry was looked for, except any that an order of spins or orbitals brings, so the crystal may be unstable against one.", "Through its 6 Cl, Cd shares faces with 2 Cd. That count leaves out N and C.", "The strongest bonds, judged by their lengths, form chains and separate C₂H₈N groups, and the shortest contact between those is H–H at 2.36 Å. That joins two of one kind of part, and not parts of different kinds. Between atoms other than H it is N–Cl at 3.28 Å.", "The relaxed crystal is itself among the listed phases, one from the Materials Project, and the Materials Project or the COD lists a sample in its space group.", "No moments survive from a start with parallel spins.", "The band gap is direct, at Γ."]}, "run_times": {"relaxation_and_ground_state": ["The learned potential PET-MAD, first guess at the structure, which DFT may not use (60 atoms): 27 s on 4 vCPUs (AMD EPYC).", "r²SCAN+rVV10 single point, 2 runs (60 atoms, 12 k-points, spin-polarised): 17 to 18 s each on 16 vCPUs (AMD EPYC).", "r²SCAN+rVV10 relaxation, 4 runs (60 atoms): from 19 s (60 k-points, 2 steps) to 35 s (12 k-points, 11 steps) on 16 vCPUs (AMD EPYC), summing to 1.7 min.", "r²SCAN+rVV10 single point with band energies, 2 runs (60 atoms, 20 k-points): 11 s (bands at 5 k-points) and 32 s (bands at 68 k-points) on 16 vCPUs (AMD EPYC).", "Together these used 49 vCPU-minutes."]}}